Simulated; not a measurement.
{"material": "RuAl(110) on Ta₂C(01−11) (anti-CdI₂ structure)", "family": "metal films on ceramics with which they would react", "design": {"metal": "RuAl(110)", "substrate": "Ta2C(01-11)"}, "interface": "RuAl(110) on Ta₂C(01−11) (anti-CdI₂ structure)", "metal_structure": "caesium chloride", "model": "A clean film on a clean face, at 0 K. It is strained to a common cell with at least six of its atoms to a layer, and never to a smaller one or a multiple of that, even where the two lattices match, so it usually meets the face at many different sites. The work of adhesion is the work to part them, or twice the metal's surface energy if that is less. The contact angle follows from it by the Young–Dupré equation.", "method": "r²SCAN+rVV10 with PAW at 450 eV, in the DFT code. The learned potential PET-MAD searched for the face's reconstruction and the film's placing, and DFT relaxed the lowest that it found, with the ceramic's lower half held and the film's outer layers rigid. There is no dipole correction. Each material's crystal and surface energy, and an insulator's band edges, were calculated once beforehand, and aren't among this design's timed runs.", "check_against_measurements": {"summary": "This method failed its check. On 45 pairs that would react, changes in the work of adhesion were 1.3 J/m² from those of liquid drops, mostly read at second hand, where 0.45 was allowed and predicting none gives 0.94. Under half of the large changes had the right sign. The drops' works were divided by 0.78, for temperature. A real drop lies on the products of its reaction, while this film lies on the unreacted crystal. The angle was not scored, and the height and any barrier are unchecked.", "properties": {}}, "warnings": ["The film is perfectly ordered, and none of its elements is let gather at a face. Its contact angle is only formal."], "work_of_adhesion_J_per_m2": 4.37, "work_to_part_J_per_m2": 4.37, "work_to_part_before_sides_relax_J_per_m2": 4.99, "work_to_part_by_PET_MAD_J_per_m2": 3.92, "given_back_as_sides_relax_J_per_m2": {"film": 0.49, "ceramic": 0.13}, "contact_angle_degrees": 52, "metal_surface_energy_J_per_m2": 2.7, "ceramic_surface_energy_mean_of_both_faces_J_per_m2": 3.0, "first_layer_above_highest_ceramic_atom_angstrom": 2.21, "first_layer_to_nearest_ceramic_atom": {"Al–Ta": {"least_angstrom": 2.63, "mean_angstrom": 2.76, "film_atoms": 7, "film_atoms_near_the_least": 7, "near_means_within_angstrom": 0.35}, "Al–C": {"least_angstrom": 2.89, "mean_angstrom": 3.22, "film_atoms": 7, "film_atoms_near_the_least": 4, "near_means_within_angstrom": 0.35}, "Ru–Ta": {"least_angstrom": 2.52, "mean_angstrom": 2.67, "film_atoms": 7, "film_atoms_near_the_least": 6, "near_means_within_angstrom": 0.35}, "Ru–C": {"least_angstrom": 2.11, "mean_angstrom": 2.7, "film_atoms": 7, "film_atoms_near_the_least": 4, "near_means_within_angstrom": 0.35}}, "in_the_top_angstrom_of_a_cell_of_the_bare_face": "1 C and 2 Ta", "area_angstrom2": 87.1, "film_principal_strains": [0.0047, -0.0114], "angle_as_laid_between_film_shortest_in_plane_bond_and_face_shortest_repeat_degrees": 38.8, "k_mesh": [4, 2, 1], "crystals": ["Ta₂C is indexed in P-3m1, with a = 3.103 Å, c = 4.933 Å, as DFT relaxed it. It started from the Crystallography Open Database's entry 8101059, which PET-MAD relaxed first.", "RuAl is indexed in Pm-3m, with a = 2.977 Å, as DFT relaxed it. It started from the Crystallography Open Database's entry 1527371, which PET-MAD relaxed first."], "structure_relaxed_by_PET_MAD": {"cell_angstrom": [[-4.654, -5.617, 0.0], [10.86, -5.617, 0.0], [0.0, 0.0, 26.978]], "elements": ["Ta", "Ta", "Ta", "Ta", "Ta", "C", "C", "C", "C", "C", "Ta", "Ta", "Ta", "Ta", "Ta", "Ta", "Ta", "Ta", "Ta", "Ta", "C", "C", "C", "C", "C", "Ta", "Ta", "Ta", "Ta", "Ta", "Ta", "Ta", "Ta", "Ta", "Ta", "C", "C", "C", "C", "C", "Ta", "Ta", "Ta", "Ta", "Ta", "Ta", "Ta", "Ta", "Ta", "Ta", "C", "C", "C", "C", "C", "Ta", "Ta", "Ta", "Ta", "Ta", "Al", "Al", "Al", "Al", "Al", "Al", "Al", "Ru", "Ru", "Ru", "Ru", "Ru", "Ru", "Ru", "Al", "Al", "Al", "Al", "Al", "Al", "Al", "Ru", "Ru", "Ru", "Ru", "Ru", "Ru", "Ru", "Al", "Al", "Al", "Al", "Al", "Al", "Al", "Ru", "Ru", "Ru", "Ru", "Ru", "Ru", "Ru", "Al", "Al", "Al", "Al", "Al", "Al", "Al", "Ru", "Ru", "Ru", "Ru", "Ru", "Ru", "Ru"], "positions_angstrom": [[0.0, -4.563, 5.564], [3.103, -4.563, 5.564], [-3.102, -4.563, 5.564], [6.206, -4.563, 5.564], [4.655, -10.181, 5.564], [-1.551, -3.072, 5.5], [1.552, -3.072, 5.5], [6.206, -8.689, 5.5], [4.654, -3.072, 5.5], [3.103, -8.689, 5.5], [0.0, -1.592, 5.847], [-1.551, -7.21, 5.847], [7.757, -7.21, 5.847], [1.552, -7.21, 5.847], [4.654, -7.21, 5.847], [-1.552, -3.292, 7.819], [1.551, -3.292, 7.819], [6.205, -8.91, 7.819], [4.654, -3.292, 7.819], [3.102, -8.91, 7.819], [-0.0, -1.761, 7.987], [3.103, -1.761, 7.987], [7.757, -7.378, 7.987], [1.551, -7.378, 7.987], [4.654, -7.378, 7.987], [9.308, -5.849, 8.174], [-3.103, -5.849, 8.174], [6.206, -5.849, 8.174], [-0.0, -5.849, 8.174], [3.103, -5.849, 8.174], [0.003, -1.99, 10.179], [3.109, -1.998, 10.152], [7.758, -7.612, 10.199], [1.553, -7.617, 10.174], [4.654, -7.61, 10.187], [9.306, -6.092, 10.38], [-3.099, -6.084, 10.366], [6.201, -6.091, 10.389], [-0.004, -6.086, 10.387], [3.097, -6.091, 10.407], [-1.559, -4.562, 10.514], [1.545, -4.565, 10.503], [6.195, -10.201, 10.524], [4.652, -4.571, 10.531], [7.749, -4.574, 10.525], [9.307, -6.254, 12.631], [-3.064, -6.281, 12.564], [6.195, -6.27, 12.609], [-0.014, -6.262, 12.561], [3.068, -6.289, 12.603], [-1.552, -4.719, 12.711], [1.52, -4.743, 12.698], [6.207, -10.399, 12.778], [4.618, -4.759, 12.785], [7.73, -4.761, 12.744], [-0.005, -3.236, 12.818], [3.061, -3.284, 12.746], [7.724, -8.889, 12.859], [6.178, -3.285, 12.881], [4.633, -8.902, 12.842], [11.521, -12.513, 15.223], [7.43, -9.334, 15.427], [8.558, -13.261, 15.151], [3.571, -6.053, 15.327], [4.574, -10.151, 15.329], [10.35, -8.48, 15.374], [6.446, -5.256, 15.283], [12.41, -10.169, 14.838], [8.336, -7.001, 14.956], [9.426, -10.81, 14.811], [4.442, -3.642, 14.96], [5.518, -7.666, 14.922], [6.506, -11.697, 14.857], [2.722, -8.433, 15.078], [10.933, -10.508, 17.207], [6.93, -7.286, 17.264], [8.05, -11.318, 17.216], [13.81, -9.678, 17.218], [4.082, -8.068, 17.285], [9.807, -6.5, 17.248], [1.185, -8.866, 17.255], [2.062, -6.464, 17.262], [8.936, -8.908, 17.308], [10.037, -12.898, 17.201], [4.957, -5.656, 17.275], [6.03, -9.714, 17.306], [11.834, -8.084, 17.242], [3.164, -10.497, 17.285], [11.483, -12.502, 19.372], [7.493, -9.293, 19.372], [8.602, -13.305, 19.372], [3.504, -6.083, 19.372], [4.612, -10.095, 19.372], [10.375, -8.49, 19.372], [6.385, -5.28, 19.372], [12.369, -10.095, 19.372], [8.38, -6.885, 19.372], [9.488, -10.898, 19.372], [4.391, -3.676, 19.372], [5.499, -7.688, 19.372], [6.607, -11.7, 19.372], [2.618, -8.49, 19.372], [10.929, -10.496, 21.478], [6.939, -7.287, 21.478], [8.047, -11.299, 21.478], [13.81, -9.694, 21.478], [4.058, -8.089, 21.478], [9.82, -6.484, 21.478], [1.177, -8.892, 21.478], [2.064, -6.484, 21.478], [8.934, -8.892, 21.478], [10.042, -12.904, 21.478], [4.945, -5.682, 21.478], [6.053, -9.694, 21.478], [11.815, -8.089, 21.478], [3.172, -10.496, 21.478]]}, "structure_relaxed_by_DFT": {"cell_angstrom": [[-4.654, -5.617, 0.0], [10.86, -5.617, 0.0], [0.0, 0.0, 26.978]], "elements": ["Ta", "Ta", "Ta", "Ta", "Ta", "C", "C", "C", "C", "C", "Ta", "Ta", "Ta", "Ta", "Ta", "Ta", "Ta", "Ta", "Ta", "Ta", "C", "C", "C", "C", "C", "Ta", "Ta", "Ta", "Ta", "Ta", "Ta", "Ta", "Ta", "Ta", "Ta", "C", "C", "C", "C", "C", "Ta", "Ta", "Ta", "Ta", "Ta", "Ta", "Ta", "Ta", "Ta", "Ta", "C", "C", "C", "C", "C", "Ta", "Ta", "Ta", "Ta", "Ta", "Al", "Al", "Al", "Al", "Al", "Al", "Al", "Ru", "Ru", "Ru", "Ru", "Ru", "Ru", "Ru", "Al", "Al", "Al", "Al", "Al", "Al", "Al", "Ru", "Ru", "Ru", "Ru", "Ru", "Ru", "Ru", "Al", "Al", "Al", "Al", "Al", "Al", "Al", "Ru", "Ru", "Ru", "Ru", "Ru", "Ru", "Ru", "Al", "Al", "Al", "Al", "Al", "Al", "Al", "Ru", "Ru", "Ru", "Ru", "Ru", "Ru", "Ru"], "positions_angstrom": [[0.0, -4.563, 5.564], [3.103, -4.563, 5.564], [-3.102, -4.563, 5.564], [6.206, -4.563, 5.564], [4.655, -10.181, 5.564], [-1.551, -3.072, 5.5], [1.552, -3.072, 5.5], [6.206, -8.689, 5.5], [4.654, -3.072, 5.5], [3.103, -8.689, 5.5], [0.0, -1.592, 5.847], [-1.551, -7.21, 5.847], [7.757, -7.21, 5.847], [1.552, -7.21, 5.847], [4.654, -7.21, 5.847], [-1.552, -3.292, 7.819], [1.551, -3.292, 7.819], [6.205, -8.91, 7.819], [4.654, -3.292, 7.819], [3.102, -8.91, 7.819], [0.0, -1.761, 7.987], [3.103, -1.761, 7.987], [7.757, -7.378, 7.987], [1.551, -7.378, 7.987], [4.654, -7.378, 7.987], [9.308, -5.849, 8.174], [-3.103, -5.849, 8.174], [6.206, -5.849, 8.174], [0.0, -5.849, 8.174], [3.103, -5.849, 8.174], [0.009, -1.985, 10.166], [3.123, -1.986, 10.135], [7.763, -7.612, 10.175], [1.565, -7.613, 10.154], [4.66, -7.611, 10.164], [9.309, -6.085, 10.351], [-3.093, -6.075, 10.343], [6.209, -6.085, 10.36], [0.009, -6.077, 10.36], [3.109, -6.085, 10.384], [-1.543, -4.564, 10.51], [1.565, -4.564, 10.495], [6.203, -10.186, 10.51], [4.668, -4.564, 10.521], [7.758, -4.559, 10.51], [9.32, -6.255, 12.572], [-3.064, -6.277, 12.514], [6.236, -6.277, 12.553], [0.007, -6.252, 12.528], [3.102, -6.273, 12.581], [-1.531, -4.715, 12.705], [1.531, -4.738, 12.699], [6.213, -10.396, 12.75], [4.648, -4.758, 12.777], [7.75, -4.767, 12.72], [0.011, -3.204, 12.81], [3.069, -3.272, 12.747], [7.742, -8.881, 12.842], [6.198, -3.275, 12.866], [4.642, -8.876, 12.818], [11.489, -12.512, 15.206], [7.413, -9.329, 15.414], [8.504, -13.251, 15.113], [3.55, -6.04, 15.327], [4.549, -10.158, 15.289], [10.334, -8.483, 15.362], [6.43, -5.248, 15.244], [12.395, -10.176, 14.808], [8.313, -7.016, 14.888], [9.399, -10.81, 14.764], [4.435, -3.637, 14.924], [5.514, -7.656, 14.875], [6.463, -11.678, 14.815], [2.73, -8.405, 15.033], [10.913, -10.507, 17.181], [6.917, -7.282, 17.234], [8.024, -11.314, 17.189], [13.792, -9.676, 17.185], [4.069, -8.059, 17.256], [9.788, -6.498, 17.212], [1.164, -8.858, 17.222], [2.042, -6.461, 17.231], [8.916, -8.91, 17.272], [10.007, -12.895, 17.156], [4.947, -5.647, 17.24], [6.005, -9.713, 17.267], [11.814, -8.083, 17.206], [3.144, -10.489, 17.238], [11.468, -12.498, 19.327], [7.478, -9.288, 19.327], [8.587, -13.3, 19.327], [3.489, -6.078, 19.327], [4.597, -10.09, 19.327], [10.36, -8.485, 19.327], [6.37, -5.276, 19.327], [12.354, -10.09, 19.327], [8.365, -6.88, 19.327], [9.473, -10.893, 19.327], [4.376, -3.671, 19.327], [5.484, -7.683, 19.327], [6.592, -11.695, 19.327], [2.603, -8.485, 19.327], [10.914, -10.492, 21.432], [6.924, -7.282, 21.432], [8.033, -11.294, 21.432], [13.795, -9.689, 21.432], [4.043, -8.084, 21.432], [9.806, -6.479, 21.432], [1.162, -8.887, 21.432], [2.049, -6.479, 21.432], [8.919, -8.887, 21.432], [10.027, -12.899, 21.432], [4.93, -5.677, 21.432], [6.038, -9.689, 21.432], [11.8, -8.084, 21.432], [3.157, -10.492, 21.432]]}, "notes_on_the_results": {"warnings": ["By PET-MAD's energies of known phases, these two would react, by 0.07 eV an atom. This is their contact before any new phase has grown."]}, "run_times": ["search of a film's placings with PET-MAD (116 atoms): 93 s on 16 vCPUs (AMD EPYC).", "r²SCAN+rVV10 relaxation of a slab, 5 runs (56 to 116 atoms): 41 to 184 s each on 16 vCPUs (Intel Xeon)."]}